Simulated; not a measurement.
{"reaction": "Sn(OMe)4 + H2S → Sn(OMe)3(SH) + MeOH", "what": "Exchange of OMe in tetramethoxotin with H2S, in the gas", "ligands": {"OMe": "methoxo", "SH": "sulfanyl"}, "about": "Each species is calculated as one uncharged molecule in vacuum, in its lowest form found, whatever its form in a real solid, liquid or vapour. Molecules are chosen to fill series, and some have never been made.", "series": ["Exchange of OMe in M(OMe)4 with H2S, in the gas", "Exchange of X in SnX4 with H2S, in the gas", "Exchange of OMe in Sn(OMe)4 with a co-reactant, in the gas"], "method": {"program": "The DFT code, in Gaussian basis sets, with all electrons and scalar relativity (X2C).", "structures": "Shapes, conformers and spins were searched with the learned potential OrbMol-v2. The lowest few of each spin were then relaxed in PBE0-D3(BJ), which also gave the harmonic vibrations. That used x2c-TZVPPall on C and H, and the energies' basis on other atoms.", "energies": "Single points on those structures, each with a search for lower electronic states, in x2c-TZVPPall (quadruple zeta from K on) with added diffuse functions, and with no counterpoise correction. Open shells are unrestricted, and so is a singlet where that lowers it. Each species has the spin that is lowest in ωB97M-V, which is the main method. ωB97M(2) is a double hybrid.", "CCSD(T)": "On restricted Hartree–Fock orbitals, in x2c-TZVPPall, plus MP2's change on going to x2c-QZVPPall with added diffuse functions. Hf to Hg instead have cc-pwCVTZ-PP and cc-pwCVQZ-PP, with core potentials. The valence is correlated, with any shells just under it, and the rest is frozen. It isn't extrapolated to a complete basis.", "thermal_terms": "An ideal gas at 1 bar, of rigid rotors with PBE0-D3(BJ)'s unscaled harmonic vibrations. The entropy of modes under about 100 cm⁻¹ is damped by Grimme's formula. Only one conformer counts, so entropies and free energies of floppy molecules are rough. All the methods share these terms, and the spin–orbit shift.", "charges_and_bond_orders": "Intrinsic charges and spin populations come from the DFT code's own form of intrinsic atomic orbitals, and bond orders are Wiberg–Mayer indices in similar orbitals.", "spin_orbit_coupling": "Its shift is that of self-consistent two-component PBE0, in a triple-zeta basis with spin–orbit core potentials on heavy atoms. A light degenerate radical has its first-order lowering instead, and a free F, Cl or Br atom has its hydride's shift plus that lowering (an atom's from the DFT code's built-in PBE atom)."}, "check_against_measurements": "This reaction counts as unchecked, as the check had too few cases like it. On 30 measured exchange enthalpies (nearly all the mean, per ligand, of replacing all of a centre's halides, methyls or hydrides with HF or water), ωB97M-V is off by a mean of 5 kJ/mol (11%), and passes the marks that were set beforehand.", "check_of_the_search": "Of 139 random reactions that were searched again, with 2.5 times the effort and other random starts, 0 of 263 species and 2 of 32 saddles came out over 4 kJ/mol lower. The largest fall in a barrier was 41 kJ/mol (13%). The reaction enthalpies moved by a mean of 0.1 kJ/mol (0.04%). That leaves out 1 whose repeat hadn't ended.", "products_less_reactants": {"enthalpy_at_298_K_kJ_per_mol": {"ωB97M-V": -39.9, "PBE0-D3(BJ)": -47.9, "r²SCAN-D4": -40.1, "ωB97M(2)": -38.0, "CCSD(T)": -37.3}, "agreement": "The 5 values agree on its sign. They span 11 kJ/mol, or 26% of ωB97M-V's.", "its_parts_kJ_per_mol": {"ωB97M-V electronic energy": -48.0, "spin–orbit shift": -0.1, "PBE0-D3(BJ) zero-point energy": 10.0, "heating to 298 K": -1.7}, "PBE0-D3(BJ)_entropy_at_298_K_J_per_mol_K": 24, "ωB97M-V_Gibbs_energy_at_1_bar_kJ_per_mol": {"298 K": -47, "500 K": -53, "700 K": -59}, "D3(BJ)_dispersion's_part_of_PBE0's_value_kJ_per_mol": -0.8}, "barrier": {"path": "One step, in the reactant's spin, in which one molecule of the co-reactant binds to the centre, and passes a hydrogen to the leaving ligand's donor atom. No other mechanism was searched, and one may be faster. Any complex of the two reactants isn't calculated here. Where a Lewis acid meets a base such as NH3 or H2O, the barrier from their complex can be higher by 100 kJ/mol or more.", "search": "It's the lowest found in 40 tries with the learned potential OrbMol-v2, refined in PBE0-D3(BJ). Only the potential's own saddle, which lies close by, was followed downhill to both sides.", "check_against_measurements": "This kind of step is unchecked, as the check had no such case. A check on 9 measured activation energies (of β-hydride elimination from alkyls of B, Al and Ga, and of the decay of SiH4, Si2H6 and GeH4) missed its marks, as only 5 gave a saddle in PBE0. With ωB97M-V added for such saddles, 9 of the same cases give one, and ωB97M-V is off by a mean of 10 kJ/mol (6.3%), and most on Si2H6, whose saddle lies under its products. Its changes between like molecules are 83% off, and too few are clear for a verdict.", "notes": ["The saddle lies below the separate reactants, which first bind to each other."], "from_the_separate_reactants_to_the_saddle_without_tunnelling": {"enthalpy_at_298_K_kJ_per_mol": {"ωB97M-V": -1.6, "PBE0-D3(BJ)": -16.7, "r²SCAN-D4": -23.6, "ωB97M(2)": -0.8, "CCSD(T)": 1.2}, "agreement": "The 5 values leave its sign open, as at least one is within 4 kJ/mol of zero. They span 25 kJ/mol.", "its_parts_kJ_per_mol": {"ωB97M-V electronic energy": 1.0, "spin–orbit shift": 0.1, "PBE0-D3(BJ) zero-point energy": 2.5, "heating to 298 K": -5.1}, "PBE0-D3(BJ)_entropy_at_298_K_J_per_mol_K": -163, "ωB97M-V_Gibbs_energy_at_1_bar_kJ_per_mol": {"298 K": 47, "500 K": 79, "700 K": 111}, "D3(BJ)_dispersion's_part_of_PBE0's_value_kJ_per_mol": -15.2}, "saddle_in_PBE0-D3(BJ)": {"imaginary_wavenumber_cm⁻¹": 658, "breaking": [{"bond": "S–H", "length_Å": 1.517, "order": 0.63}, {"bond": "Sn–O", "length_Å": 2.042, "order": 0.53}], "forming": [{"bond": "O–H", "length_Å": 1.359, "order": 0.29}, {"bond": "Sn–S", "length_Å": 2.708, "order": 0.41}], "moving_hydrogen's_intrinsic_charge_e": 0.23, "centre's_intrinsic_charge_e": 1.73, "atoms_Å": "Sn 0.000 0.000 0.000; C -0.905 -2.258 -1.685; O -0.833 -1.737 -0.379; H -1.591 -3.109 -1.673; H -1.277 -1.525 -2.407; H 0.070 -2.619 -2.036; C -0.074 2.211 -1.993; O -0.531 0.930 -1.635; H 1.015 2.307 -1.929; H -0.520 2.997 -1.373; H -0.371 2.386 -3.030; C 2.385 -1.721 -0.126; O 1.891 -0.464 0.283; H 2.638 -1.725 -1.192; H 1.677 -2.534 0.063; H 3.299 -1.924 0.439; C -1.696 -0.823 2.484; O -1.069 0.198 1.729; H -2.519 -0.383 3.051; H -0.988 -1.285 3.177; H -2.088 -1.588 1.814; S 0.666 2.243 1.363; H -0.311 1.288 2.021; H 1.751 1.567 1.778"}}, "rates": {"method": "Transition-state theory for this one path, with no tunnelling or recrossing, for a free precursor molecule in 100 Pa of the co-reactant. It's capped where the step or its reverse would outrun the collisions of hard spheres 5 Å across. Where the two bind by over about 90 kJ/mol, most of the precursor can be held as their complex, and reacts more slowly than this. It's the forward rate alone, in the high-pressure limit, so a small molecule at a reactor's pressure can be far slower, and a surface far faster. The rates aren't checked against measurements, and an error of 10 kJ/mol changes one 8-fold at 300 °C. The methods share their entropies, whose error can be tenfold too, and isn't in the spread.", "200 °C": {"log10_of_the_rate_per_s": {"ωB97M-V": 1.7, "PBE0-D3(BJ)": 3.4, "r²SCAN-D4": 4.1, "ωB97M(2)": 1.6, "CCSD(T)": 1.4}, "spread_across_methods_in_powers_of_ten": 2.7, "in_ωB97M-V": {"set_by": "the saddle", "ΔH_kJ_per_mol": -1, "log10_of_the_prefactor_of_exp(−ΔH/RT)_per_s": 1.6}}, "300 °C": {"log10_of_the_rate_per_s": {"ωB97M-V": 1.8, "PBE0-D3(BJ)": 3.2, "r²SCAN-D4": 3.8, "ωB97M(2)": 1.7, "CCSD(T)": 1.5}, "spread_across_methods_in_powers_of_ten": 2.3, "in_ωB97M-V": {"set_by": "the saddle", "ΔH_kJ_per_mol": 0, "log10_of_the_prefactor_of_exp(−ΔH/RT)_per_s": 1.8}}, "400 °C": {"log10_of_the_rate_per_s": {"ωB97M-V": 1.9, "PBE0-D3(BJ)": 3.0, "r²SCAN-D4": 3.6, "ωB97M(2)": 1.8, "CCSD(T)": 1.7}, "spread_across_methods_in_powers_of_ten": 1.9, "in_ωB97M-V": {"set_by": "the saddle", "ΔH_kJ_per_mol": 1, "log10_of_the_prefactor_of_exp(−ΔH/RT)_per_s": 1.9}}}, "species": [{"species": "Sn(OMe)4", "name": "tetramethoxotin", "formula": "C4H12O4Sn", "spin": "singlet", "starts_relaxed": {"by the learned potential": 32, "by DFT, until clearly higher": 3}, "in_PBE0-D3(BJ)": {"bonds_to_the_centre": [{"ligand": "OMe", "count": 4, "distances_Å": {"Sn–O": 1.945}, "bond_order": 0.73, "relaxed_force_constant_N_per_m": 335, "ligand's_intrinsic_charge_e": -0.47}], "angles_degrees": {"O–Sn–O": [106, 107, 116]}, "centre's_charge_e": {"intrinsic": 1.86, "Bader": 2.47}, "dipole_moment_D": 0.05, "highest_filled_level_eV": -7.98, "orbital_gap_eV": 6.52, "zero_point_energy_kJ_per_mol": 436.4, "entropy_at_298_K_J_per_mol_K": 518, "strongest_harmonic_infrared_bands_[cm⁻¹,km/mol]": [[582, 151], [1099, 891], [3011, 308], [3076, 120], [3103, 100]], "atoms_Å": "Sn 0.000 0.000 0.000; C -1.207 -0.111 2.669; O -0.446 -0.816 1.708; H -1.208 -0.703 3.587; H -0.783 0.872 2.894; H -2.246 0.023 2.348; C -1.824 -1.088 -2.020; O -1.445 0.068 -1.300; H -0.976 -1.560 -2.526; H -2.300 -1.834 -1.373; H -2.549 -0.782 -2.777; C 2.430 -1.641 0.018; O 1.400 -1.098 -0.785; H 3.112 -0.867 0.385; H 3.003 -2.332 -0.605; H 2.038 -2.195 0.876; C 0.549 2.802 -0.664; O 0.484 1.846 0.376; H 1.408 2.630 -1.322; H -0.359 2.816 -1.274; H 0.667 3.785 -0.201"}}, {"species": "H2S", "name": "hydrogen sulfide", "formula": "H2S", "smiles": "S", "spin": "singlet"}, {"species": "Sn(OMe)3(SH)", "name": "trimethoxo(sulfanyl)tin", "formula": "C3H10O3SSn", "spin": "singlet", "starts_relaxed": {"by the learned potential": 32, "by DFT, until clearly higher": 3}, "in_PBE0-D3(BJ)": {"bonds_to_the_centre": [{"ligand": "OMe", "count": 3, "distances_Å": {"Sn–O": 1.945}, "bond_order": 0.72, "relaxed_force_constant_N_per_m": 335, "ligand's_intrinsic_charge_e": -0.46}, {"ligand": "SH", "count": 1, "distances_Å": {"Sn–S": 2.379}, "bond_order": 0.91, "relaxed_force_constant_N_per_m": 202, "ligand's_intrinsic_charge_e": -0.24}], "angles_degrees": {"O–Sn–O": [103, 106, 113], "O–Sn–S": [106, 111, 118]}, "centre's_charge_e": {"intrinsic": 1.63, "Bader": 2.25}, "dipole_moment_D": 0.52, "highest_filled_level_eV": -7.88, "orbital_gap_eV": 6.29, "zero_point_energy_kJ_per_mol": 351.1, "entropy_at_298_K_J_per_mol_K": 509, "strongest_harmonic_infrared_bands_[cm⁻¹,km/mol]": [[578, 153], [1098, 561], [1113, 94], [3005, 154], [3102, 76]], "atoms_Å": "Sn 0.000 0.000 0.000; C 0.023 0.181 2.923; O 0.816 0.020 1.765; H -0.788 -0.552 2.975; H 0.671 0.037 3.790; H -0.409 1.186 2.986; C -2.394 -1.485 -0.841; O -1.466 -1.275 0.201; H -2.840 -0.551 -1.200; H -3.196 -2.117 -0.452; H -1.939 -1.998 -1.696; C 2.219 -1.699 -0.853; O 1.391 -0.611 -1.217; H 2.957 -1.831 -1.647; H 1.652 -2.631 -0.756; H 2.750 -1.517 0.086; S -0.789 2.065 -0.877; H 0.295 2.147 -1.669"}}, {"species": "MeOH", "name": "methanol", "formula": "CH4O", "smiles": "CO", "spin": "singlet"}], "run_times": ["search over shapes, conformers and spins, with the learned potential OrbMol-v2, 4 runs (3 to 21 atoms): 13 to 147 s each on 4 vCPUs (AMD EPYC).", "PBE0-D3(BJ) relaxations and vibrations, in the DFT code, 2 runs (18 to 21 atoms): 395 to 532 s each on 8 vCPUs (AMD EPYC).", "single points in four functionals, with PBE0's charges and bond orders, in the DFT code, 2 runs (18 to 21 atoms): 138 to 167 s each on 8 vCPUs (AMD EPYC).", "PBE0-D3(BJ) relaxations and vibrations, in the DFT code, 2 runs (3 to 6 atoms): 8 to 16 s each on 4 vCPUs (AMD EPYC).", "single points in four functionals, with PBE0's charges and bond orders, in the DFT code, 2 runs (3 to 6 atoms): 10 to 20 s each on 4 vCPUs (AMD EPYC).", "PBE0 single points without and with spin–orbit coupling, in the DFT code, 3 runs (18 to 24 atoms): 17 to 24 s each on 8 vCPUs (AMD EPYC).", "CCSD(T) in a triple-zeta basis, and MP2 in a quadruple-zeta one, in the DFT code (21 atoms): 685 s on 32 vCPUs (AMD EPYC).", "PBE0 single points without and with spin–orbit coupling, in the DFT code, 2 runs (3 to 6 atoms): 3 to 7 s each on 4 vCPUs (AMD EPYC).", "CCSD(T) in a triple-zeta basis, and MP2 in a quadruple-zeta one, in the DFT code, 2 runs (3 to 6 atoms): 5 to 7 s each on 4 vCPUs (AMD EPYC).", "CCSD(T) in a triple-zeta basis, and MP2 in a quadruple-zeta one, in the DFT code (18 atoms): 486 s on 16 vCPUs (AMD EPYC).", "search for the saddle point, with the learned potential OrbMol-v2 (24 atoms): 1,283 s on 4 vCPUs (AMD EPYC).", "PBE0-D3(BJ) saddle search and vibrations, in the DFT code (24 atoms): 175 s on 16 vCPUs (AMD EPYC).", "single points in four functionals, with PBE0's charges and bond orders, in the DFT code (24 atoms): 160 s on 16 vCPUs (Intel Xeon).", "CCSD(T) in a triple-zeta basis, and MP2 in a quadruple-zeta one, in the DFT code (24 atoms): 36 s on one H200."]}